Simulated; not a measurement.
{"formula": "C16H13N3", "space_group": "P-1", "property": "relaxed structure and formation energy", "method": {"name": "r²SCAN+rVV10", "program": "dft", "known_error": "On molecular and organic crystals with hydrogen in our tests, none with a Hubbard U, it put 14 formation energies 0.1 eV per atom below their measured enthalpies, and made volumes 5% too small, on average. Its competing phases and elements may have used any of our builds. Put on one zero, their energies agreed within 0.13 meV per atom in nine of ten, but about one magnetic run in fifty ended in another state."}, "notes": ["The hull is built from a list of measured and predicted phases of these elements, in the same method. Most of those were relaxed by a learned potential and then loosely by DFT, which in a few left the potential's cell as it was.", "The formation energy leaves out zero-point energy, which matters with so much hydrogen, and in our tests those of compounds rich in N–H bonds lay 0.06 to 0.19 eV per atom below their measured enthalpies.", "The cohesive energy is relative to free atoms, and not to free molecules.", "An organic compound can lie far above the hull and still keep, since its bonds change only over high barriers.", "The groups are judged by their atoms' distances, and leave out bonds to metals.", "A label such as C1 counts that element's sites, in the structure's order.", "The formation energy is relative to graphite, H₂ molecules and N₂ molecules.", "Our list of phases has no other structure of this formula, so none was compared.", "In a crystal of molecules, the gap in r²SCAN+rVV10 was typically 35 to 45% narrower than by G₀W₀ in our tests."], "structure": {"cell": {"a": 7.391, "b": 8.18, "c": 10.537, "alpha": 91.5, "beta": 72.72, "gamma": 73.56}, "sites": [["C", "2i", 0.0226, 0.0814, 0.2192], ["C", "2i", 0.0347, 0.9397, 0.3076], ["C", "2i", 0.1138, 0.7577, 0.728], ["C", "2i", 0.1, 0.7597, 0.2329], ["C", "2i", 0.1404, 0.6174, 0.8031], ["C", "2i", 0.1583, 0.0384, 0.0879], ["C", "2i", 0.2389, 0.7255, 0.5931], ["C", "2i", 0.2256, 0.3277, 0.4347], ["C", "2i", 0.2859, 0.8716, 0.0374], ["C", "2i", 0.2925, 0.7234, 0.116], ["C", "2i", 0.3328, 0.0496, 0.8767], ["C", "2i", 0.3806, 0.2023, 0.322], ["C", "2i", 0.3968, 0.8769, 0.904], ["C", "2i", 0.41, 0.0977, 0.7507], ["C", "2i", 0.4496, 0.0295, 0.3456], ["C", "2i", 0.4577, 0.2487, 0.197], ["H", "2i", -0.0177, 0.7442, 0.1957], ["H", "2i", 0.1093, 0.0369, 0.6153], ["H", "2i", 0.0932, 0.2859, 0.4716], ["H", "2i", 0.1188, 0.6668, 0.3039], ["H", "2i", 0.1412, 0.9475, 0.3594], ["H", "2i", 0.1276, 0.2733, 0.9959], ["H", "2i", 0.1811, 0.4551, 0.4043], ["H", "2i", 0.2817, 0.3389, 0.5187], ["H", "2i", 0.3153, 0.6077, 0.0511], ["H", "2i", 0.3647, 0.2288, 0.7291], ["H", "2i", 0.388, -0.0051, 0.4442], ["H", "2i", 0.4206, 0.6987, 0.1532], ["H", "2i", 0.4083, 0.3808, 0.1772], ["N", "2i", 0.1628, 0.5033, 0.866], ["N", "2i", 0.1904, 0.145, 0.9887], ["N", "2i", 0.338, 0.6974, 0.4817]], "relaxed_in": "r²SCAN+rVV10", "before_relaxation": {"source": "a measured one from the Crystallography Open Database", "space_group": "P-1", "cell": {"a": 7.64, "b": 8.438, "c": 10.897, "alpha": 88.4, "beta": 71.39, "gamma": 71.22}, "sites": [["C", "2i", 0.0279, 0.0821, 0.2138], ["C", "2i", 0.0425, 0.9414, 0.3019], ["C", "2i", 0.1054, 0.7615, 0.7373], ["C", "2i", 0.1046, 0.768, 0.2332], ["C", "2i", 0.1323, 0.6195, 0.811], ["C", "2i", 0.1617, 0.0389, 0.0844], ["C", "2i", 0.2293, 0.7312, 0.6041], ["C", "2i", 0.2376, 0.3267, 0.4215], ["C", "2i", 0.2856, 0.8761, 0.0382], ["C", "2i", 0.2916, 0.73, 0.1184], ["C", "2i", 0.3332, 0.0491, 0.8766], ["C", "2i", 0.3881, 0.1989, 0.3137], ["C", "2i", 0.3945, 0.8805, 0.9065], ["C", "2i", 0.4106, 0.0958, 0.7518], ["C", "2i", 0.4531, 0.0294, 0.34], ["C", "2i", 0.464, 0.2435, 0.1905], ["H", "2i", 0.0007, 0.7603, 0.2033], ["H", "2i", 0.0838, 0.0377, 0.6313], ["H", "2i", 0.1133, 0.31, 0.4413], ["H", "2i", 0.1234, 0.684, 0.2947], ["H", "2i", 0.1358, 0.942, 0.3447], ["H", "2i", 0.14, 0.251, 0.99], ["H", "2i", 0.2265, 0.4377, 0.3943], ["H", "2i", 0.2772, 0.3138, 0.4974], ["H", "2i", 0.3079, 0.6323, 0.0656], ["H", "2i", 0.3713, 0.2069, 0.7319], ["H", "2i", 0.4013, 0.0008, 0.4237], ["H", "2i", 0.4026, 0.7046, 0.1494], ["H", "2i", 0.4221, 0.3548, 0.1714], ["N", "2i", 0.1573, 0.5034, 0.8691], ["N", "2i", 0.1926, 0.1441, 0.9849], ["N", "2i", 0.3258, 0.7053, 0.4973]]}}, "values": {"formation_energy_eV_per_atom": 0.025, "energy_above_hull_meV_per_atom": 202, "cohesive_energy_eV_per_atom": 5.23, "band_gap_eV": 2.1, "gap_is_direct": false, "least_direct_gap_eV": 2.11, "density_g_per_cm3": 1.42, "volume_Å3_per_atom": 9.05, "magnetic_order": "none", "covalent_groups_of_non_metals_per_formula_unit": {"C16H13N3": 1}, "dimensions_of_bonding": 0, "is_polar": false, "nearest_neighbours_Å": {"H–N": 1.01, "C–H": 1.08, "C–N": 1.16, "C–C": 1.38}, "neighbours": {"C1, C9, C12 and C13": "3 C at 1.38 to 1.51 Å", "C2, C4 and C10": "2 H at 1.09 to 1.10 Å (107° apart) and 2 C at 1.48 to 1.53 Å (C–C–C 110 to 114°)", "C3": "3 C (1 at 1.39, 1 at 1.41 and 1 at 1.42 Å)", "C5 and C7": "1 N at 1.16 Å and 1 C at 1.41 to 1.42 Å (N–C–C 178 to 179°)", "C6 and C11": "1 N at 1.36 to 1.39 Å and 2 C at 1.40 to 1.42 Å", "C8": "3 H at 1.09 Å and 1 C at 1.50 Å", "C14, C15 and C16": "1 H at 1.08 to 1.09 Å and 2 C at 1.38 to 1.42 Å (C–C–C 117 to 123°)", "H1, H2, H3, H4, H5, H7, H8, H9, H10, H11, H12 and H13": "1 C at 1.08 to 1.10 Å", "H6": "1 N at 1.01 Å, facing 1 N at 2.38 Å (N–H···N 139°)", "N1 and N3": "1 C at 1.16 Å", "N2": "1 H at 1.01 Å and 2 C at 1.36 and 1.39 Å (C–N–C 109°)"}, "lowest_mixture_of_other_formulas": [{"formula": "C", "share_of_atoms": 0.469}, {"formula": "NH3", "space_group": "P2_13", "share_of_atoms": 0.375, "formation_energy_eV_per_atom": -0.365, "structure_is_from": "the Materials Project"}, {"formula": "CH4", "space_group": "I-43m", "share_of_atoms": 0.156, "formation_energy_eV_per_atom": -0.258, "structure_is_from": "the Materials Project"}], "energy_above_that_mixture_meV_per_atom": 202}, "measured": ["Measured at an unlisted temperature: a = 7.640 Å, b = 8.438 Å, c = 10.897 Å, α = 88.40°, β = 71.39° and γ = 71.22° (Sekar et al., Acta Crystallographica E, 2011; COD 2232576). The relaxed volume is 7.8% smaller. In the measured cell, the relaxed fractional coordinates put every atom but H within 0.17 Å of its measured place, and every H within 0.40 Å. A measured place of H is often rough, above all where it was found with X-rays, which hardly see H and put it too near the atom that it is bonded to."], "notes_on_the_results": {"notes": ["DFT reaches this structure both by itself and after a learned potential has taken the relaxation's first steps. No distortion of lower symmetry was looked for, except any that an order of spins or orbitals brings, so the crystal may be unstable against one.", "Its volume ends 8% smaller than in the measured structure from which it began. The calculation leaves out thermal and zero-point expansion.", "The strongest bonds, judged by their lengths, form separate C₁₆H₁₃N₃ groups, and the shortest contact between those is H–H at 2.06 Å. Between atoms other than H it is N–N at 3.13 Å.", "No moments survive from a start with parallel spins.", "The band gap is indirect, from a point near k = (0.07, −0.15, 0.37) to a point near k = (0.02, −0.42, 0.22). At their nearest, the two edges' k-points lie 0.23 Å⁻¹ apart. The least direct gap lies at a point near k = (0, 0.38, −0.25). Here k is in the reciprocal axes of the conventional cell."]}, "run_times": {"relaxation_and_ground_state": ["The learned potential PET-MAD, first guess at the structure, which DFT may not use (64 atoms): 40 s on 4 vCPUs (Intel Xeon).", "r²SCAN+rVV10 single point, 2 runs (64 atoms, 18 k-points, spin-polarised): 13 to 14 s each on 16 vCPUs (AMD EPYC).", "r²SCAN+rVV10 relaxation, 5 runs (64 atoms): from 9 s (12 k-points, 2 steps) to 33 s (75 k-points, 2 steps) on 16 vCPUs (AMD EPYC), summing to 1.8 min.", "r²SCAN+rVV10 single point with band energies, 2 runs (64 atoms, 18 k-points): 17 s (bands at 60 k-points) and 26 s (bands at 86 k-points) on 16 vCPUs (AMD EPYC).", "Together these used 49 vCPU-minutes."]}}